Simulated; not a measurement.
{"formula": "CaSc4Se5", "space_group": "C2/m", "property": "orbital make-up of the electronic states", "method": {"name": "r²SCAN, with Löwdin's projections of the states", "program": "our DFT code", "known_error": "In our tests on 61 crystals, our DFT code and VASP agreed within 0.05 eV on a centre and 1 point on a share nine times in ten, but another choice of orbitals often changes a share by 10 to 60% of itself, and typically moves a centre by 0.1 eV, or by 0.3 for an early metal's d and 0.7 for a metal's p."}, "notes": ["Our DFT code projects the states on free atoms' orbitals, made orthogonal by Löwdin's method, and our own script averages over energy, so counts and shares are approximate.", "A shell's centre is the mean energy of the middle 80% of its filled states, over all its element's atoms, and its marks are the means around their 10% and 90% points. Its count includes its share of the bonds, so a formally empty shell has one too.", "Energies are from the Fermi level, and states are counted down to −17 eV. A shell may have gaps between its marks, so its centre is a mean and needn't be a level. Weight in a distant band can pull a mark far out, and the centre too.", "Densities of states are of both spins, and are converged to about 5%, except beside narrow peaks and in dips. Those at the Fermi level are averaged over about 0.1 eV, so beside a steep edge they take in its tail.", "The rest of the states lies in shells that aren't named, such as most elements' outer s, or in no orbital, as between the atoms. Most metals' empty p shells aren't projected on, so their neighbours' counts and shares take in part of that weight.", "The empty d shell of Ca is projected on for the shares, and not for the counts.", "The d shells of Ca and Sc are wide enough to take in part of the neighbours' states, so their weight in the filled states and at the Fermi level can be too high.", "These states are calculated without spin–orbit coupling, which would split Se 4p."], "structure": {"cell": {"a": 13.032, "b": 3.914, "c": 9.614, "beta": 119.45}, "sites": [["Ca", "2a", 0, 0, 0], ["Sc", "4i", 0.1934, 0, 0.7808], ["Sc", "4i", 0.4075, 0, 0.5943], ["Se", "2c", 0, 0, 0.5], ["Se", "4i", 0.2011, 0, 0.3103], ["Se", "4i", 0.3903, 0, 0.1018]], "relaxed_in": "r²SCAN", "starting_structure": "a calculated one from the Alexandria database"}, "values": {"filled_shells": {"Sc 3d": {"electrons_per_atom": 2.0, "centre_eV": -3.14, "lower_mark_eV": null, "upper_mark_eV": -0.2}, "Se 4p": {"electrons_per_atom": 4.9, "centre_eV": -5.01, "lower_mark_eV": -6.5, "upper_mark_eV": -3.8}}, "states_at_the_fermi_level_per_eV_per_atom": 0.48, "mean_states_per_eV_per_atom_in_ranges_from_the_fermi_level": {"−1.5 to 0 eV": 0.26, "−0.3 to 0 eV": 0.43, "0 to 0.3 eV": 0.5, "0 to 1.5 eV": 1.15}, "shares_at_the_fermi_level_percent": {"Sc 3d": 85, "Se 4p": 5, "Ca 3d": 3, "the rest": 7}, "states_at_the_fermi_level_per_eV_per_atom_of_its_element": {"Ca 3d": 0.16, "Sc 3d": 1.02, "Se 4p": 0.047}}, "ground_state": {"method": "r²SCAN", "program": "our DFT code", "energy_above_hull_meV_per_atom": 46, "magnetic_order": "none"}, "notes_on_the_results": {"notes": ["Part of Sc 3d lies far down, among the s bands, which pull its lower mark down to −8.8 eV, so that isn't given as a value.", "Within 1.5 eV of the Fermi level the density of states, per eV and atom and averaged over about 0.1 eV, is highest (1.96) at +1.35 eV. Within 1.5 eV of the Fermi level it is lowest (0.045) at the lower end of that range."]}, "run_times": {"this_property": ["Our DFT code, r²SCAN single point with density of states, 2 runs (10 atoms, 10×10×10 k-mesh, 18×18×18 k-mesh for the density of states): 2.3 min each on 16 vCPUs (AMD EPYC).", "Of these, the runs added for the analysis of the shells (methods run: r²SCAN) used 36 vCPU-minutes.", "Of these, the runs added for the analysis of the Fermi level (methods run: r²SCAN) used 37 vCPU-minutes.", "A calculation may also rest on runs that weren't added for it."]}}